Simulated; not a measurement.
{"formula": "Er2S3", "space_group": "P2_1/m", "property": "relaxed structure and formation energy", "method": {"name": "r²SCAN", "program": "our DFT code", "known_error": "On compounds of trivalent lanthanides with 4f in the core in our tests, it missed measured volumes by 1.5% and five formation enthalpies by 0.1 eV per atom on average. Its competing phases and elements may have used any of our builds. Put on one zero, their energies agreed within 0.13 meV per atom in nine of ten, but about one magnetic run in fifty ended in another state."}, "notes": ["A learned potential took the relaxation's first steps, and DFT finished it. No distortion of lower symmetry was looked for, except any that an order of spins or orbitals brings, so the crystal may be unstable against one.", "The hull is built from a list of measured and predicted phases of these elements, in the same method. Most of those were relaxed by a learned potential and then loosely by DFT, which in a few left the potential's cell as it was.", "A label such as Er1 counts that element's sites, in the structure's order.", "The formation energy is relative to hcp Er (taken without spin, though weak 5d moments would lower that metal by about 20 meV per atom in r²SCAN with 4f frozen) and orthorhombic S₈.", "A real form can lie above another if it is made at high pressure or temperature. DFT can also misrank two forms, as r²SCAN puts rutile above anatase, and hcp Co above bcc.", "Er is calculated as trivalent, with its 4f electrons held in the core, so their moment and levels are left out. Its PAW file is pslibrary's, regenerated with an added f projector that was set by agreement with VASP.", "Holding 4f in the core leaves false steps in formation energy from one lanthanide to the next. The energy above the hull mostly cancels these steps. A frozen 4f shell overstates the lanthanides' contraction. In our r²SCAN tests against measured cells, insulators' volumes were typically 2% too large with Pr or Nd and 1 to 2% too small with Dy to Tm, against 0.5% too large with Y, La or Lu.", "The gap in r²SCAN is typically 20 to 30% too narrow, by our tests."], "values": {"formation_energy_eV_per_atom": -2.396, "energy_above_hull_meV_per_atom": 11, "band_gap_eV": 1.81, "gap_is_direct": true, "least_direct_gap_eV": 1.81, "density_g_per_cm3": 6.2, "volume_Å3_per_atom": 23.08, "magnetic_order_without_4f_moments": "none", "dimensions_of_bonding": 3, "is_polar": false, "nearest_neighbours_Å": {"Er–S": 2.6}, "neighbours": {"Er1 and Er3": "6 S at 2.66 to 2.82 Å [ErS₆ octahedron, angles 77 to 108°]", "Er2, Er4 and Er6": "7 S at 2.66 to 2.94 Å", "Er5": "6 S at 2.60 to 2.80 Å [ErS₆ octahedron, angles 84 to 98°]", "S1, S2 and S3": "4 Er at 2.63 to 2.92 Å", "S4 and S6": "4 Er at 2.60 to 2.75 Å", "S5 and S7": "5 Er at 2.72 to 2.91 Å", "S8": "4 Er (2 at 2.66, 1 at 2.72 and 1 at 2.94 Å)", "S9": "5 Er (1 at 2.76, 2 at 2.78 and 2 at 2.84 Å)"}, "shortest_distances_of_other_pairs_Å": {"Er–Er": 3.75}, "lowest_mixture_of_other_formulas": [{"formula": "Er15S22", "space_group": "C2/m", "share_of_atoms": 0.925, "formation_energy_eV_per_atom": -2.39, "structure_is_by_analogy": true}, {"formula": "ErS2", "space_group": "C2/m", "share_of_atoms": 0.075, "formation_energy_eV_per_atom": -1.998, "structure_is_from": "OQMD"}], "energy_above_that_mixture_meV_per_atom": -36}, "measured": ["Measured at an unlisted temperature: a = 10.072 Å, b = 3.976 Å, c = 17.389 Å and β = 98.66° (Journal of Alloys and Compounds 323, 91, 2001; COD 1526828). The relaxed volume is 0.6% larger. In the measured cell, the relaxed fractional coordinates put every atom within 0.04 Å of its measured place.", "The measured melting point is 1935 K, by differential scanning calorimetry (Andreev et al., Journal of Thermal Analysis and Calorimetry, 2018).", "Measured: band gap 2.58 eV (monoclinic, single crystal).", "Measured: density 6.05 g/cm³.", "Measured: density 6.07 g/cm³ (monoclinic, 298 K).", "Measured: density 6.21 g/cm³ (monoclinic).", "Measured: volume 22.95 Å³/atom (diffraction)."], "structure": {"cell": {"a": 10.077, "b": 3.975, "c": 17.489, "beta": 98.64}, "sites": [["Er", "2e", 0.0131, 0.25, 0.1006], ["Er", "2e", 0.3112, 0.25, 0.4797], ["Er", "2e", 0.3124, 0.25, 0.7793], ["Er", "2e", 0.3758, 0.25, 0.0701], ["Er", "2e", 0.6699, 0.25, 0.7183], ["Er", "2e", 0.9515, 0.25, 0.3852], ["S", "2e", 0.1328, 0.25, 0.969], ["S", "2e", 0.1815, 0.25, 0.3187], ["S", "2e", 0.2309, 0.25, 0.6273], ["S", "2e", 0.4477, 0.25, 0.9247], ["S", "2e", 0.4928, 0.25, 0.2322], ["S", "2e", 0.5485, 0.25, 0.5759], ["S", "2e", 0.7898, 0.25, 0.8681], ["S", "2e", 0.8624, 0.25, 0.2174], ["S", "2e", 0.8844, 0.25, 0.5323]], "relaxed_in": "r²SCAN", "before_relaxation": {"source": "a measured one from the Crystallography Open Database", "space_group": "P2_1/m", "cell": {"a": 10.072, "b": 3.976, "c": 17.389, "beta": 98.66}, "sites": [["Er", "2e", 0.0132, 0.25, 0.1014], ["Er", "2e", 0.311, 0.25, 0.4794], ["Er", "2e", 0.313, 0.25, 0.7796], ["Er", "2e", 0.3755, 0.25, 0.07], ["Er", "2e", 0.6705, 0.25, 0.7188], ["Er", "2e", 0.9508, 0.25, 0.3849], ["S", "2e", 0.1331, 0.25, 0.9685], ["S", "2e", 0.1795, 0.25, 0.3171], ["S", "2e", 0.2321, 0.25, 0.6269], ["S", "2e", 0.4474, 0.25, 0.9244], ["S", "2e", 0.4925, 0.25, 0.2323], ["S", "2e", 0.5481, 0.25, 0.5762], ["S", "2e", 0.7892, 0.25, 0.8688], ["S", "2e", 0.863, 0.25, 0.2176], ["S", "2e", 0.8847, 0.25, 0.5335]]}}, "notes_on_the_results": {"notes": ["Through its 6 to 7 S, each Er shares a face with 0 to 1 Er, edges with 4 to 8 Er, and corners with 4 to 9 Er.", "The crystal lies 11 meV per atom above another structure of this formula, one built by analogy with a form of Tm₂S₃, in space group Ia-3. That structure has a formation energy of −2.407 eV per atom and 24.7 Å³ per atom, and is listed with 40 atoms in its primitive cell. On its own mesh of k-points, that structure's gap is 2.6 eV in r²SCAN.", "The relaxed crystal is itself among the listed phases, one from the Materials Project, and the Materials Project or the COD lists a sample in its space group.", "No moments survive from a start with parallel spins.", "The band gap is direct, at Γ."]}, "run_times": {"relaxation_and_ground_state": ["The learned potential PET-OMat, first guess at the structure, which DFT may not use (30 atoms): 8 s on 4 vCPUs (Intel Xeon).", "Our DFT code, r²SCAN single point, 2 runs (30 atoms): 16 s (60 k-points) and 28 s (16 k-points, spin-polarised) on 16 vCPUs (AMD EPYC).", "Our DFT code, r²SCAN relaxation (30 atoms, 16 k-points, 6 steps): 23 s on 16 vCPUs (AMD EPYC).", "Our DFT code, r²SCAN single point with band energies, 2 runs (30 atoms, 16 k-points): 8 s (bands at 5 k-points) and 47 s (bands at 52 k-points) on 16 vCPUs.", "Together these used 33 vCPU-minutes."]}}